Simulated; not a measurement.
{"formula": "CsHg(NO3)Cl2", "space_group": "P6_3/mmc", "property": "phonon spectrum", "method": {"name": "harmonic phonons by finite displacements in r²SCAN", "program": "Our DFT code for the forces and phonopy 4.13 for the interpolation, with our own scripts for the force constants and sums", "known_error": "In our tests of r²SCAN, 11 of 136 crystals with a measured structure had an imaginary mode, and in 7 crystals whose lowest mode was at 20i to 73i cm⁻¹, VASP's lay within 9 cm⁻¹ of it."}, "notes": ["The force constants are from frozen waves at 4 distinct wavevectors, on a superlattice that is at least 11 Å across.", "The LO–TO splitting is from Born charges and ε∞ found by perturbation theory in our DFT code with r²SCAN.", "The optical frequencies at Γ are without the shift of the longitudinal modes.", "The zone's boundary is listed only where a wave doubles the cell.", "The dispersion's lines are in the reciprocal axes of the conventional cell, and run from Γ up to the wave that doubles the primitive cell. A point with * is interpolated, which is least sure for the lowest branches, and can make a real mode imaginary. At ζ = 0 the longitudinal modes have their shift for that direction. A mode with * that lies below the lowest calculated one may be the interpolation's own error.", "A negative frequency is an imaginary one.", "The values leave out spin–orbit coupling.", "The remaining notes are on the crystal's structure and ground state.", "The gap in r²SCAN is typically 20 to 30% too narrow, by our tests."], "caution": "Some of these results are doubtful; see the notes after them.", "structure": {"cell": {"a": 5.934, "c": 11.501}, "sites": [["Cs", "2a", 0, 0, 0], ["Hg", "2c", "1/3", "2/3", 0.25], ["N", "2d", "1/3", "2/3", 0.75], ["Cl", "4f", "1/3", "2/3", 0.0494], ["O", "6h", 0.7889, 0.5778, 0.25]], "relaxed_in": "r²SCAN", "starting_structure": "a calculated one from the Open Quantum Materials Database"}, "values": {"has_imaginary_modes": true, "most_imaginary_frequency_cm-1": -11, "most_imaginary_at": "M", "highest_frequency_cm-1": 1383, "optical_frequencies_at_gamma_cm-1": [13, 28, 28, 35, 35, 36, 37, 45, 45, 52, 52, 61, 61, 75, 75, 85, 90, 106, 106, 114, 114, 122, 122, 129, 129, 130, 130, 145, 145, 312, 312, 357, 370, 715, 715, 715, 715, 822, 823, 1066, 1066, 1349, 1349, 1350, 1350], "highest_longitudinal_frequency_at_gamma_cm-1": 1383, "frequencies_at_zone_boundary_cm-1": {"M": [-11, -11, 28, 29, 31, 33, 42, 43, 48, 49, 51, 59, 63, 71, 72, 79, 82, 82, 84, 90, 92, 106, 114, 115, 122, 124, 125, 130, 133, 136, 143, 150, 309, 309, 359, 362, 715, 715, 717, 717, 822, 822, 1066, 1066, 1344, 1345, 1367, 1376], "L": [-11, -11, 29, 29, 34, 34, 43, 43, 48, 48, 56, 56, 64, 64, 75, 75, 82, 82, 87, 87, 103, 103, 109, 109, 123, 123, 127, 127, 139, 139, 145, 145, 309, 309, 361, 361, 715, 715, 717, 717, 823, 823, 1066, 1066, 1345, 1345, 1372, 1372], "A": [15, 15, 15, 15, 24, 24, 39, 39, 43, 43, 43, 43, 57, 57, 57, 57, 75, 75, 92, 92, 109, 109, 109, 109, 122, 122, 122, 122, 141, 141, 141, 141, 312, 312, 370, 370, 715, 715, 715, 715, 823, 823, 1066, 1066, 1350, 1350, 1350, 1350]}, "dispersion_cm-1": {"(ζ, 0, 0)": {"ζ = 0": [0, 0, 0, 13, 28, 28, 35, 35, 36, 37, 45, 52, 52, 52, 61, 75, 75, 85, 90, 96, 106, 106, 114, 114, 122, 122, 129, 129, 130, 145, 145, 147, 312, 312, 357, 370, 715, 715, 715, 715, 822, 823, 1066, 1066, 1349, 1350, 1350, 1383], "ζ = 1/4*": [5, 17, 17, 20, 29, 33, 35, 38, 40, 45, 52, 56, 57, 65, 75, 76, 78, 80, 81, 92, 97, 108, 115, 117, 120, 122, 127, 132, 133, 134, 148, 150, 310, 311, 357, 366, 715, 715, 716, 716, 822, 823, 1066, 1066, 1347, 1347, 1359, 1380], "ζ = 1/2": [-11, -11, 28, 29, 31, 33, 42, 43, 48, 49, 51, 59, 63, 71, 72, 79, 82, 82, 84, 90, 92, 106, 114, 115, 122, 124, 125, 130, 133, 136, 143, 150, 309, 309, 359, 362, 715, 715, 717, 717, 822, 822, 1066, 1066, 1344, 1345, 1367, 1376]}, "(ζ, ζ, 0)": {"ζ = 0": [0, 0, 0, 13, 28, 28, 35, 35, 36, 37, 45, 52, 52, 52, 61, 75, 75, 85, 90, 96, 106, 106, 114, 114, 122, 122, 129, 129, 130, 145, 145, 147, 312, 312, 357, 370, 715, 715, 715, 715, 822, 823, 1066, 1066, 1349, 1350, 1350, 1383], "ζ = 1/3*": [-19, -13, 33, 33, 37, 37, 42, 46, 50, 50, 61, 61, 73, 73, 73, 76, 76, 76, 86, 86, 87, 108, 116, 116, 121, 125, 125, 125, 138, 138, 140, 148, 309, 309, 360, 360, 715, 715, 717, 717, 822, 822, 1066, 1066, 1354, 1354, 1359, 1365], "ζ = 1/2": [-11, -11, 28, 29, 31, 33, 42, 43, 48, 49, 51, 59, 63, 71, 72, 79, 82, 82, 84, 90, 92, 106, 114, 115, 122, 124, 125, 130, 133, 136, 143, 150, 309, 309, 359, 362, 715, 715, 717, 717, 822, 822, 1066, 1066, 1344, 1345, 1367, 1376]}, "(0, 0, ζ)": {"ζ = 0": [0, 0, 0, 28, 28, 35, 35, 36, 37, 38, 45, 45, 52, 52, 61, 61, 75, 75, 90, 95, 106, 106, 114, 114, 122, 122, 129, 129, 130, 130, 145, 145, 312, 312, 370, 371, 715, 715, 715, 715, 823, 824, 1066, 1066, 1349, 1349, 1350, 1350], "ζ = 1/4*": [8, 8, 13, 23, 23, 31, 39, 39, 39, 39, 44, 44, 53, 53, 60, 60, 75, 75, 91, 94, 107, 107, 112, 112, 122, 122, 125, 125, 135, 135, 144, 144, 312, 312, 370, 371, 715, 715, 715, 715, 823, 823, 1066, 1066, 1349, 1349, 1350, 1350], "ζ = 1/2": [15, 15, 15, 15, 24, 24, 39, 39, 43, 43, 43, 43, 57, 57, 57, 57, 75, 75, 92, 92, 109, 109, 109, 109, 122, 122, 122, 122, 141, 141, 141, 141, 312, 312, 370, 370, 715, 715, 715, 715, 823, 823, 1066, 1066, 1350, 1350, 1350, 1350]}}, "density_of_states": {"bin_width_cm-1": 100, "percent_of_modes": [41, 24, 0, 8, 0, 0, 0, 8, 4, 0, 4, 0, 0, 8], "percent_imaginary": 2.5}, "mean_frequency_cm-1": null, "zero_point_energy_meV_per_atom": null, "vibrational_entropy_J_per_K_mol_atoms": null, "isochoric_heat_capacity_J_per_K_mol_atoms": null}, "ground_state": {"method": "r²SCAN", "program": "our DFT code", "energy_above_hull_meV_per_atom": 0, "magnetic_order": "none"}, "notes_on_the_results": {"notes": ["There are imaginary modes at 2 of the 4 wavevectors that were calculated. The lowest calculated mode is 11i cm⁻¹ at M. It has 82% of its kinetic energy on Cs and 16% on Hg, and moves the atoms mostly along c. Cs moves furthest. So the crystal would probably distort at 0 K, unless zero-point motion prevents it. Heat can make such a structure stable, which harmonic phonons can't show.", "The sums over the modes don't count as values, since they need every mode to be real. With every imaginary mode, which is 2.5% of all, taken as a real one of the same size, the sums over the zone give a mean frequency of 332 cm⁻¹, a zero-point energy of 61.8 meV per atom, and at 298 K an entropy of 37.9 and a heat capacity of 19.5 J/(K·mol of atoms). The lowest gap in the spectrum runs from 151 to 309 cm⁻¹."]}, "run_times": {"this_property": ["Our DFT code, r²SCAN single point (16 atoms, 144 k-points): 18 s on 4 vCPUs (AMD EPYC).", "Our DFT code, r²SCAN single point, 31 runs: from 15 s (16 atoms, 144 k-points) to 44 s (32 atoms, 72 k-points) on 16 vCPUs (AMD EPYC), summing to 15 min.", "Our DFT code, r²SCAN DFPT permittivity and Born charges with their ground state (16 atoms, 32 k-points, further k-points of its own for the field's response): 15 s on 16 vCPUs (AMD EPYC).", "phonopy, phonon spectrum and thermal properties from given force constants (16 atoms): 6 s on 4 vCPUs (Intel Xeon).", "phonopy, phonon density of states from given force constants (16 atoms): 2 s on 4 vCPUs (Intel Xeon).", "phonopy, phonon dispersion from given force constants (16 atoms): 1 s on 4 vCPUs (Intel Xeon).", "Together these used 4.0 vCPU-hours."]}}